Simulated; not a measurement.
{"series": "Ag adatoms at steps of Ag", "what_changes": "the step", "about": "These values are gathered from the members' own records, and the series may have further members that aren't given here. A pair of members is compared in the methods that have both. The methods disagree on it if two put it in opposite orders, each by more than any stated margin, and it's otherwise too close to tell if one is within that margin. Signs are counted likewise. A percentage is null where the mean size is within the margin. Agreement between methods doesn't show that they're right.", "quantities": [{"quantity": "barrier for hopping along the step's foot, in eV", "methods_and_checks": ["Plane-wave PAW in the DFT code. Sites and paths were searched on a learned potential that was corrected to each member's first method, and were converged in every semilocal one, while any hybrid's values are single points. The steps lie only four to six rows apart, and wider terraces weren't tried. That, the slab's thinness and its k-mesh can each move a small value by a large part of itself. A barrier for hopping is the highest saddle on the lowest route that was found from the adatom's lowest site to a copy of it, less that site's energy. Against 5 measured barriers along steps, r²SCAN+rVV10's median error is 35% (0.27 eV), and against 10 measured Ehrlich–Schwoebel barriers it is 0.15 eV (120% of their mean size), with 0.68 eV the worst. PBEsol's are 39% and 136%, and RPBE's 30% and 98%. Always guessing the median measured value would err by 18% and 0.05 eV (44%), so both miss our marks. It was noticed afterwards that one measured descent probably counts from a trap at the step's brink. Counted so, r²SCAN+rVV10's median error falls to 0.10 eV (85%), which still misses. Real steps have kinks, at which descent can be easier."], "members": [{"member": "a B step (with a triangular microfacet) of Ag(111)", "r²SCAN+rVV10": 0.322, "PBEsol": 0.341, "RPBE": 0.242}, {"member": "a close-packed step of Ag(100)", "r²SCAN+rVV10": 0.316, "PBEsol": 0.332, "RPBE": 0.22}, {"member": "an A step (with a square microfacet) of Ag(111)", "r²SCAN+rVV10": 0.283, "PBEsol": 0.311, "RPBE": 0.213}], "agreement": {"margin": 0.02, "all methods": {"on_each_member's_sign": {"agree": 3, "disagree": 0}, "on_each_pair's_order": {"agree": 1, "disagree": 0, "too_close_to_tell": 2}}, "PBEsol against r²SCAN+rVV10": {"on_each_member's_sign": {"agree": 3, "disagree": 0}, "on_each_pair's_order": {"agree": 2, "disagree": 0, "too_close_to_tell": 1}, "mean_difference": 0.021, "mean_absolute_difference_as_percent_of_the_mean_size": 6.8, "mean_absolute_difference_in_changes_between_members_as_percent_of_their_mean_size": 30.8}, "RPBE against r²SCAN+rVV10": {"on_each_member's_sign": {"agree": 3, "disagree": 0}, "on_each_pair's_order": {"agree": 1, "disagree": 0, "too_close_to_tell": 2}, "mean_difference": -0.082, "mean_absolute_difference_as_percent_of_the_mean_size": 26.7, "mean_absolute_difference_in_changes_between_members_as_percent_of_their_mean_size": 66.7}}}, {"quantity": "Ehrlich–Schwoebel barrier, by a hop, in eV", "methods_and_checks": ["Plane-wave PAW in the DFT code. Sites and paths were searched on a learned potential that was corrected to each member's first method, and were converged in every semilocal one, while any hybrid's values are single points. The steps lie only four to six rows apart, and wider terraces weren't tried. That, the slab's thinness and its k-mesh can each move a small value by a large part of itself. An Ehrlich–Schwoebel barrier is the descent's saddle less that of the terrace's hop. Against 5 measured barriers along steps, r²SCAN+rVV10's median error is 35% (0.27 eV), and against 10 measured Ehrlich–Schwoebel barriers it is 0.15 eV (120% of their mean size), with 0.68 eV the worst. PBEsol's are 39% and 136%, and RPBE's 30% and 98%. Always guessing the median measured value would err by 18% and 0.05 eV (44%), so both miss our marks. It was noticed afterwards that one measured descent probably counts from a trap at the step's brink. Counted so, r²SCAN+rVV10's median error falls to 0.10 eV (85%), which still misses. Real steps have kinks, at which descent can be easier."], "members": [{"member": "a B step (with a triangular microfacet) of Ag(111)", "r²SCAN+rVV10": 0.339, "PBEsol": 0.307, "RPBE": 0.169}, {"member": "a close-packed step of Ag(100)", "r²SCAN+rVV10": 0.267, "PBEsol": 0.223, "RPBE": 0.109}, {"member": "an A step (with a square microfacet) of Ag(111)", "r²SCAN+rVV10": 0.415, "PBEsol": 0.404, "RPBE": 0.24}], "agreement": {"margin": 0.02, "all methods": {"on_each_member's_sign": {"agree": 3, "disagree": 0}, "on_each_pair's_order": {"agree": 3, "disagree": 0}}, "PBEsol against r²SCAN+rVV10": {"on_each_member's_sign": {"agree": 3, "disagree": 0}, "on_each_pair's_order": {"agree": 3, "disagree": 0}, "mean_difference": -0.029, "mean_absolute_difference_as_percent_of_the_mean_size": 8.5, "mean_absolute_difference_in_changes_between_members_as_percent_of_their_mean_size": 22.3}, "RPBE against r²SCAN+rVV10": {"on_each_member's_sign": {"agree": 3, "disagree": 0}, "on_each_pair's_order": {"agree": 3, "disagree": 0}, "mean_difference": -0.168, "mean_absolute_difference_as_percent_of_the_mean_size": 49.3, "mean_absolute_difference_in_changes_between_members_as_percent_of_their_mean_size": 11.5}}}, {"quantity": "Ehrlich–Schwoebel barrier, by exchange, in eV", "methods_and_checks": ["Plane-wave PAW in the DFT code. Sites and paths were searched on a learned potential that was corrected to each member's first method, and were converged in every semilocal one, while any hybrid's values are single points. The steps lie only four to six rows apart, and wider terraces weren't tried. That, the slab's thinness and its k-mesh can each move a small value by a large part of itself. An Ehrlich–Schwoebel barrier is the descent's saddle less that of the terrace's hop. Against 5 measured barriers along steps, r²SCAN+rVV10's median error is 35% (0.27 eV), and against 10 measured Ehrlich–Schwoebel barriers it is 0.15 eV (120% of their mean size), with 0.68 eV the worst. PBEsol's are 39% and 136%, and RPBE's 30% and 98%. Always guessing the median measured value would err by 18% and 0.05 eV (44%), so both miss our marks. It was noticed afterwards that one measured descent probably counts from a trap at the step's brink. Counted so, r²SCAN+rVV10's median error falls to 0.10 eV (85%), which still misses. Real steps have kinks, at which descent can be easier."], "members": [{"member": "a B step (with a triangular microfacet) of Ag(111)", "r²SCAN+rVV10": 0.119, "PBEsol": 0.151, "RPBE": 0.107}, {"member": "a close-packed step of Ag(100)", "r²SCAN+rVV10": 0.06, "PBEsol": 0.091, "RPBE": 0.12}, {"member": "an A step (with a square microfacet) of Ag(111)", "r²SCAN+rVV10": 0.28, "PBEsol": 0.328, "RPBE": 0.244}], "agreement": {"margin": 0.02, "all methods": {"on_each_member's_sign": {"agree": 3, "disagree": 0}, "on_each_pair's_order": {"agree": 2, "disagree": 0, "too_close_to_tell": 1}}, "PBEsol against r²SCAN+rVV10": {"on_each_member's_sign": {"agree": 3, "disagree": 0}, "on_each_pair's_order": {"agree": 3, "disagree": 0}, "mean_difference": 0.037, "mean_absolute_difference_as_percent_of_the_mean_size": 24.2, "mean_absolute_difference_in_changes_between_members_as_percent_of_their_mean_size": 7.7}, "RPBE against r²SCAN+rVV10": {"on_each_member's_sign": {"agree": 3, "disagree": 0}, "on_each_pair's_order": {"agree": 2, "disagree": 0, "too_close_to_tell": 1}, "mean_difference": 0.004, "mean_absolute_difference_as_percent_of_the_mean_size": 23.5, "mean_absolute_difference_in_changes_between_members_as_percent_of_their_mean_size": 43.6}}}, {"quantity": "energy at the step's foot, from the terrace, in eV", "methods_and_checks": ["Plane-wave PAW in the DFT code. Sites and paths were searched on a learned potential that was corrected to each member's first method, and were converged in every semilocal one, while any hybrid's values are single points. The steps lie only four to six rows apart, and wider terraces weren't tried. That, the slab's thinness and its k-mesh can each move a small value by a large part of itself. It is negative where the step's foot binds the adatom more strongly than the terrace does. It wasn't checked against measurements."], "members": [{"member": "a B step (with a triangular microfacet) of Ag(111)", "r²SCAN+rVV10": -0.558, "PBEsol": -0.548, "RPBE": -0.32}, {"member": "a close-packed step of Ag(100)", "r²SCAN+rVV10": -0.319, "PBEsol": -0.303, "RPBE": -0.166}, {"member": "an A step (with a square microfacet) of Ag(111)", "r²SCAN+rVV10": -0.558, "PBEsol": -0.536, "RPBE": -0.335}], "agreement": {"margin": 0.02, "all methods": {"on_each_member's_sign": {"agree": 3, "disagree": 0}, "on_each_pair's_order": {"agree": 2, "disagree": 0, "too_close_to_tell": 1}}, "PBEsol against r²SCAN+rVV10": {"on_each_member's_sign": {"agree": 3, "disagree": 0}, "on_each_pair's_order": {"agree": 2, "disagree": 0, "too_close_to_tell": 1}, "mean_difference": 0.016, "mean_absolute_difference_as_percent_of_the_mean_size": 3.3, "mean_absolute_difference_in_changes_between_members_as_percent_of_their_mean_size": 5.0}, "RPBE against r²SCAN+rVV10": {"on_each_member's_sign": {"agree": 3, "disagree": 0}, "on_each_pair's_order": {"agree": 2, "disagree": 0, "too_close_to_tell": 1}, "mean_difference": 0.205, "mean_absolute_difference_as_percent_of_the_mean_size": 42.8, "mean_absolute_difference_in_changes_between_members_as_percent_of_their_mean_size": 35.6}}}, {"quantity": "adsorption energy at the step's foot, in eV", "methods_and_checks": ["Plane-wave PAW in the DFT code. Sites and paths were searched on a learned potential that was corrected to each member's first method, and were converged in every semilocal one, while any hybrid's values are single points. The steps lie only four to six rows apart, and wider terraces weren't tried. That, the slab's thinness and its k-mesh can each move a small value by a large part of itself. An adsorption energy is from the clean slab and the free atom, and is negative where the atom binds. Against 26 measured adsorption energies of metal atoms, nearly all on metals, r²SCAN+rVV10's median error is 26% (0.53 eV; always guessing the measured median gives 15%), and it binds too strongly in 21. That misses our mark of 10%."], "members": [{"member": "a B step (with a triangular microfacet) of Ag(111)", "r²SCAN+rVV10": -2.973, "PBEsol": -2.88, "RPBE": -1.894}, {"member": "a close-packed step of Ag(100)", "r²SCAN+rVV10": -2.916, "PBEsol": -2.834, "RPBE": -1.818}, {"member": "an A step (with a square microfacet) of Ag(111)", "r²SCAN+rVV10": -2.943, "PBEsol": -2.854, "RPBE": -1.875}], "agreement": {"margin": 0.02, "all methods": {"on_each_member's_sign": {"agree": 3, "disagree": 0}, "on_each_pair's_order": {"agree": 1, "disagree": 0, "too_close_to_tell": 2}}, "PBEsol against r²SCAN+rVV10": {"on_each_member's_sign": {"agree": 3, "disagree": 0}, "on_each_pair's_order": {"agree": 2, "disagree": 0, "too_close_to_tell": 1}, "mean_difference": 0.088, "mean_absolute_difference_as_percent_of_the_mean_size": 3.0, "mean_absolute_difference_in_changes_between_members_as_percent_of_their_mean_size": 19.3}, "RPBE against r²SCAN+rVV10": {"on_each_member's_sign": {"agree": 3, "disagree": 0}, "on_each_pair's_order": {"agree": 2, "disagree": 0, "too_close_to_tell": 1}, "mean_difference": 1.08, "mean_absolute_difference_as_percent_of_the_mean_size": 36.7, "mean_absolute_difference_in_changes_between_members_as_percent_of_their_mean_size": 52.6}}}]}